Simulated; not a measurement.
{"step": "SiH2I* → SiHI* + H*", "face": "NiSi₂(111)", "about": "Part of a network of reactions for the thermal atomic layer deposition of NiSi2 on itself. The slab was cut from the crystal at rev-vdW-DF2's lattice (a = 5.437 Å), and is 10.9 Å thick, with its lowest 50% of atoms held and Si outermost. In rev-vdW-DF2 it had the lowest surface energy of 18 endings of 9 low-index faces that aren't polar, each in its smallest cell, at chemical potentials midway between those of the film's equilibria with its two neighbouring solids. In rev-vdW-DF2's tests of this slab with Cl, CO and an adatom, a finer k-mesh than the energies' moved an energy of adsorption by up to 0.02 eV (2.5%), a wider cell (where the site was the same) by 0.009 eV (1.1%), and more held layers by 0.01 eV (1.2%), where the percentages are of those energies' mean size.", "method": "Plane-wave PAW DFT in our DFT code. rev-vdW-DF2 made the structures and vibrations, from starts that learned potentials proposed, and r²SCAN+rVV10, optB88-vdW and RPBE are single points on those structures. optB88-vdW is close kin to rev-vdW-DF2, so their agreement shows little, and RPBE has no dispersion, so it binds large fragments too weakly. A star marks what is adsorbed. Each fragment is alone in its cell on a clean face, where a film that grows is crowded and rough. Energies are electronic, with no zero-point energy unless they say so. The slab is Ni36Si72, with its lowest 54 atoms held, in a cell of 1.15 nm² by 27.5 Å, with a dipole correction. Its k-mesh is 2×2 shifted for structures and 3×3 shifted for energies, which are extrapolated from a Gaussian smearing of 0.2 eV. Each energy had a search for lower electronic states. rev-vdW-DF2's also tested for a magnet, and the other methods have spin only where it found one. Wavenumbers are with the slab held still, so by the reduced mass the stretch of a bond to one of its atoms is too low, by up to about half where that atom is much the lighter. Reactants and products are each at their lowest found, and apart, from runs that aren't among those timed here. Atoms count as bonded within 1.22 times the sum of their covalent radii plus 0.1 Å, and hollows of different stacking aren't told apart.", "search": "The learned potential PET-MAD began 18 scans and 40 guesses with the bonds half made, and refined the lowest, which it also tried at 24 other places. Another learned potential climbed from 32 copies of the lowest tops. DFT tried 2 of the lowest paths, and a lower one may exist. Moves between sites and conformers are taken to be faster than the step. One calculator jumped between all these structures, which is the likely cause of any warning on its trajectory's energy.", "known_errors": ["Against 15 barriers of small molecules on Ru, Rh, Ir and NiAl, derived from measurements (three are those of functionals that match molecular beams, one of them RPBE), the mean absolute error was 0.41 eV (46% of the mean size) in rev-vdW-DF2, 0.50 (55%) in r²SCAN+rVV10, 0.35 (39%) in optB88-vdW and 0.16 (18%) in RPBE. On average rev-vdW-DF2 put the 7 from the gas 0.56 eV (77%) too low, the 5 splittings on the surface 0.29 eV (31%) too low and the 3 recombinations 0.28 eV (22%) too high. In rev-vdW-DF2, 29 differences between them of over 0.2 eV (0.87 on average) were 58% off, and 86% had the right sign. So rev-vdW-DF2 missed our pass mark (0.2 eV and 25%, with differences under 50% off and 85% right in sign). RPBE met it. Trends between faces are barely tested. No measured case had a halogen, a precursor or a large ligand, or was on Mo or a silicide.", "A random 162 steps were searched again on PET-MAD alone, about three times as hard and from another seed. In rev-vdW-DF2 its top was over 0.1 eV lower (about 14% of a typical barrier) in 24, and that much higher in 11. Only 10 of the lower ones were converged saddles that lead to the products, and those were at most 0.5 eV lower.", "As a test of the program alone, VASP made r²SCAN+rVV10 single points on the same structures for 1099 steps of smaller fragments without spin. Its barriers differed from our DFT code's by a mean 0.004 eV (0.6% of their mean size), and by at most 0.03."], "outcome": "The top is a saddle that was converged on DFT's forces, with a negative curvature along its mode. DFT relaxations from its two sides gave the structures before and after it. Those could stop at 0.05 eV/Å, so either may be a shelf and no true minimum.", "top_above_the_reactants_eV": {"rev-vdW-DF2": 0.69, "r²SCAN+rVV10": 0.76, "optB88-vdW": 0.77, "RPBE": 0.72, "range": "0.08 eV, 11% of their mean size (0.08 eV without RPBE)"}, "reaction_energy_eV": {"rev-vdW-DF2": 0.1, "r²SCAN+rVV10": 0.04, "optB88-vdW": 0.17, "RPBE": 0.12, "range": "0.13 eV, 121% of their mean size (0.13 eV without RPBE)", "signs": "agree"}, "rates": {"about": "By transition-state theory, at kT/h over the highest in free energy of the top and the two sides, with no tunnelling, diffusion or count of equivalent paths. Where two fragments meet, a constant is per site, and is to be multiplied by both coverages. The adsorbate's atoms vibrate harmonically on a rigid slab, with imaginary modes and those under 50 cm⁻¹ raised to that, which understates the entropy of what is loosely bound.", "°C": [200, 300, 400], "forward": {"rev-vdW-DF2_zero_point_change_to_the_top_eV": -0.06, "rev-vdW-DF2_prefactor_over_the_top_at_300_°C_per_s": "1.1e+12", "log10_rate_constant_per_s": {"rev-vdW-DF2": [5.3, 6.5, 7.3], "r²SCAN+rVV10": [4.6, 5.9, 6.8], "optB88-vdW": [4.5, 5.8, 6.7], "RPBE": [5.1, 6.3, 7.2], "range": [0.8, 0.7, 0.6], "range_without_RPBE": [0.8, 0.7, 0.6]}}, "backward": {"rev-vdW-DF2_zero_point_change_to_the_top_eV": -0.03, "rev-vdW-DF2_prefactor_over_the_top_at_300_°C_per_s": "2.4e+12", "log10_rate_constant_per_s": {"rev-vdW-DF2": [6.4, 7.4, 8.2], "r²SCAN+rVV10": [5.0, 6.3, 7.2], "optB88-vdW": [6.3, 7.4, 8.1], "RPBE": [6.3, 7.4, 8.1], "range": [1.4, 1.1, 1.0], "range_without_RPBE": [1.4, 1.1, 1.0]}}}, "in_rev-vdW-DF2": {"apart": {"SiH2I*": "Si to 1 Si", "H*": "H to 1 Si", "SiHI*": "Si to 1 Ni and 2 Si"}, "along_the_path": {"before": {"eV_against_the_top_on_the_structures_mesh": -0.69, "parting_Si1–H2_Å": 1.5, "bonded": "Si to 1 Si"}, "top": {"eV_against_the_top_on_the_structures_mesh": 0.0, "parting_Si1–H2_Å": 1.71, "bonded": "Si to 1 Ni and 2 Si; H to 1 Si"}, "after": {"eV_against_the_top_on_the_structures_mesh": -0.61, "parting_Si1–H2_Å": 3.23, "bonded": "Si to 1 Ni and 2 Si; H to 1 Si"}}, "at_the_top": {"bonds_to_the_slab_Å": {"Si1–Si(s)": [2.36, 2.83], "Si1–Ni(s)": [2.64], "H2–Si(s)": [1.69]}, "own_bonds_Å": {"Si1–H2": 1.71, "Si1–H3": 1.5, "Si1–I4": 2.55}, "bader_charge_e": -0.36, "bader_charges_e": {"Si1": 1.31, "H2": -0.64, "H3": -0.6, "I4": -0.42}, "work_function_eV": {"clean": 4.74, "with_it": 4.88}, "d_band_centre_of_the_bonded_atoms_when_clean_eV": -2.67, "largest_move_of_a_slab_atom_Å": 0.07, "wavenumbers_cm-1": "50i 23 38 133 235 286 433 587 660 875 1260 2112", "structure_Å": "Si1 0.00 0.00 1.71; H2 -0.61 1.59 1.60; H3 -1.08 -0.60 2.56; I4 1.78 0.94 3.28; Ni(s) -0.86 -0.12 -0.78; Si(s) -0.83 2.10 0.01; Si(s) 1.11 -1.24 0.04"}}, "run_times": ["a search for a fragment's poses with the learned potential PET-MAD (112 atoms): 158 s on 16 vCPUs (AMD EPYC).", "a search for a step's saddles with the learned potential PET-MAD (112 atoms): 1,440 s on 16 vCPUs (AMD EPYC).", "rev-vdW-DF2 search for a saddle and its ends in our DFT code, with the learned potential PET-MAD choosing the steps (112 atoms): 669 s on 16 vCPUs (AMD EPYC).", "rev-vdW-DF2 relaxation of a slab in our DFT code (108 atoms): 33 s on 16 vCPUs (AMD EPYC).", "rev-vdW-DF2 single point on a slab in our DFT code, with a search for lower electronic states, 3 runs (108 to 112 atoms): 26 to 358 s each on 16 vCPUs (AMD EPYC).", "r²SCAN+rVV10 single point on a slab in our DFT code, with a search for lower electronic states, 2 runs (108 to 112 atoms): 128 to 154 s each on 16 vCPUs (AMD EPYC).", "optB88-vdW single point on a slab in our DFT code, with a search for lower electronic states, 2 runs (108 to 112 atoms): 47 to 52 s each on 16 vCPUs (AMD EPYC).", "RPBE single point on a slab in our DFT code, with a search for lower electronic states, 2 runs (108 to 112 atoms): 45 to 122 s each on 16 vCPUs (AMD EPYC, Intel Xeon).", "searches for saddles and their ends with a learned potential, and not DFT (112 atoms): 14 s on one shared H100.", "rev-vdW-DF2 force constants of an adsorbate by finite differences in our DFT code (112 atoms): 441 s on 16 vCPUs (AMD EPYC)."]}